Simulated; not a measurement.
{"formula": "K2CoV2O7", "space_group": "P-42_1m", "property": "band gap", "method": {"name": "HSE06, without phonons or spin–orbit coupling", "program": "dft", "known_error": "In our tests on 44 magnetic insulators of 3d metals, HSE06 missed the measured gap, mostly an edge of absorption, by 0.7 eV on average, and was usually too wide."}, "notes": ["The least direct gap is taken within one spin.", "HSE06's band edges were sought on its k-mesh, at points where the ground state's bands lie at or near their edges, and where its own levels pointed to a narrower gap. So a place that symmetry doesn't fix is usually taken from those bands, and is only rough.", "Excitations within a partly filled d shell can absorb light far below this gap.", "Coordinates of k are in the reciprocal axes of the conventional cell.", "The remaining notes are on the crystal's structure and ground state.", "r²SCAN+U can choose the wrong magnetic order, or give one to a crystal that really has none."], "caution": "The crystal's structure or ground state is in some doubt; see the notes after the results.", "structure": {"cell": {"a": 8.454, "c": 5.577}, "sites": [["K", "4e", 0.1606, 0.6606, 0.4907], ["Co", "2a", 0, 0, 0], ["V", "4e", 0.3576, 0.8576, 0.0513], ["O", "2c", 0, 0.5, 0.8432], ["O", "4e", 0.3545, 0.8545, 0.756], ["O", "8f", 0.089, 0.1796, 0.8276]], "relaxed_in": "r²SCAN+U (U = 2.3 eV on Co and 1 eV on V)", "starting_structure": "a calculated one from the Materials Project"}, "values": {"band_gap_eV": 3.62, "gap_type": "indirect", "valence_top_at": "Γ", "conduction_bottom_at": "near k = (0.24, 0.24, 0.5)", "least_direct_gap_eV": 3.66, "least_direct_gap_at": "near k = (0.24, 0.24, 0.5)", "sizes_of_the_largest_moments_within_atomic_spheres_μB": {"Co": 2.51}}, "ground_state": {"method": "r²SCAN+U", "program": "dft", "energy_above_hull_meV_per_atom": 0, "band_gap_eV": 2.74, "magnetic_order": "ferromagnetic", "kind_of_order_is_decided_in_this_method": false}, "notes_on_the_results": {"notes": ["Both edges belong to the minority spin.", "The remaining notes are on the crystal's structure and ground state.", "The magnetic order is undecided, since the lowest states are too close to rank with confidence."]}, "run_times": {"this_property": ["HSE06 single point with band energies (24 atoms, 16 k-points, bands at 5 k-points, spin-polarised): 2.5 min on 16 vCPUs (AMD EPYC)."]}}